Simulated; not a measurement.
{"formula": "BaCaZr2O6", "space_group": "Cmmm", "property": "band gap", "method": {"name": "HSE06, without phonons or spin–orbit coupling, but for the values that name the coupling", "program": "dft", "known_error": "In our tests on crystals other than halides to which it gave 4 to 6 eV, HSE06 missed 14 measured band gaps by 0.4 eV on average, nearly always too narrow, and 28 edges of absorption by as much, either way."}, "notes": ["Coordinates of k are in the reciprocal axes of the conventional cell."], "caution": "The crystal's structure or ground state is in some doubt; see the notes after the results.", "structure": {"cell": {"a": 8.157, "b": 8.289, "c": 4.185}, "sites": [["Ba", "2a", 0, 0, 0], ["Ca", "2b", 0.5, 0, 0], ["Zr", "4f", 0.25, 0.25, 0.5], ["O", "4e", 0.25, 0.25, 0], ["O", "4h", 0.3061, 0, 0.5], ["O", "4j", 0, 0.2041, 0.5]], "relaxed_in": "r²SCAN", "starting_structure": "a calculated one from the Materials Project"}, "values": {"band_gap_eV": 4.66, "gap_type": "indirect", "valence_top_at": "zone-boundary point k = (0, 0, 0.5)", "conduction_bottom_at": "Γ", "least_direct_gap_eV": 4.89, "least_direct_gap_at": "Γ", "band_gap_with_spin_orbit_eV": 4.65}, "ground_state": {"method": "r²SCAN", "program": "dft", "energy_above_hull_meV_per_atom": 80, "band_gap_eV": 3.71, "magnetic_order": "none"}, "notes_on_the_results": {"notes": ["The gap with spin–orbit coupling is HSE06's, less the 0.01 eV that the coupling takes from the gap in r²SCAN on this structure.", "The remaining notes are on the crystal's structure and ground state.", "Another structure of this formula, one from the Materials Project in space group Imm2, lies 35 meV per atom below the crystal."]}, "run_times": {"this_property": ["HSE06 single point with band energies (10 atoms, 54 k-points, bands at 5 k-points): 14 s on 16 vCPUs (Intel Xeon).", "r²SCAN+SOC single point with band energies (10 atoms, 64 k-points, with a search for the band edges over many further k-points): 6 s on 16 vCPUs (AMD EPYC).", "Together these used 5.3 vCPU-minutes.", "Of these, the runs added for a study of the band edges with spin–orbit coupling (methods run: r²SCAN+SOC) used 96 vCPU-seconds.", "A calculation may also rest on runs that weren't added for it."]}}